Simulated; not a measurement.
{"material": "amorphous Sb₂₁Si₁₈S₆₁", "nominal_atomic_percent": {"S": 61.0, "Sb": 21.0, "Si": 18.0}, "how_its_cells_were_made": "A learned potential (a NEP) cooled 6 melts of about 100 atoms (starting temperature 1200 K) at 0.7 K/ps, under 0.3 GPa, and another, PET-MAD, annealed them. VASP, in r²SCAN+rVV10 without spin, then relaxed each glass's atoms and volume at 0 K. The melts were cooled under a load, which was chosen to bring six trial glasses near their measured densities. So fast a quench leaves more disorder than a real glass has, and the composition may really crystallise or unmix.", "cell": "Number 3 of 6. One cell's values scatter about the glass's.", "atoms_in_the_cell": {"S": 60, "Sb": 20, "Si": 18}, "structure": {"method": "A learned potential's quench, last relaxed in r²SCAN+rVV10 by our DFT code.", "cubic_cell_side_angstrom": 14.16, "positions_angstrom": {"S": [[4.36, 2.77, 0.62], [12.91, 5.36, 12.73], [3.5, 5.07, 8.07], [3.83, 7.94, 3.93], [11.24, 10.94, 13.57], [3.55, 10.32, 12.96], [2.24, 1.93, 9.29], [1.99, 10.29, 2.06], [6.86, 10.86, 8.42], [9.95, 3.98, 12.53], [14.06, 3.16, 4.22], [10.46, 6.51, 0.75], [0.45, 7.36, 8.55], [0.23, 12.31, 13.99], [1.55, 13.02, 11.09], [9.54, 1.26, 5.57], [5.46, 2.19, 8.82], [1.36, 1.54, 13.5], [12.07, 7.89, 6.49], [9.17, 9.88, 1.81], [2.47, 10.27, 9.48], [0.44, 0.45, 2.29], [13.42, 8.24, 0.01], [12.75, 4.28, 7.26], [8.05, 7.03, 3.26], [12.14, 1.34, 13.36], [12.95, 14.16, 5.08], [1.31, 13.06, 7.51], [9.31, 5.57, 6.86], [3.98, 11.09, 5.0], [7.89, 10.23, 12.32], [8.82, 12.98, 2.89], [3.46, 13.3, 0.83], [6.93, 13.14, 5.61], [6.47, 3.72, 12.08], [10.48, 1.17, 10.46], [8.55, 1.23, 13.52], [2.95, 3.99, 11.82], [10.33, 11.72, 10.09], [12.2, 11.25, 7.11], [6.38, 4.51, 5.7], [4.8, 6.22, 13.94], [5.74, 8.33, 10.31], [4.31, 13.19, 8.94], [6.89, 5.25, 9.15], [11.68, 5.47, 4.05], [7.45, 4.33, 0.96], [0.93, 9.63, 5.84], [7.18, 1.78, 3.29], [6.45, 7.81, 6.81], [4.45, 0.75, 11.92], [5.21, 10.49, 1.72], [1.52, 5.42, 0.71], [11.02, 8.1, 11.65], [0.73, 6.3, 5.2], [10.65, 2.37, 2.25], [3.34, 2.48, 5.96], [1.88, 7.09, 12.09], [9.24, 10.11, 5.46], [9.09, 8.38, 9.02]], "Sb": [[12.72, 10.8, 3.13], [3.9, 4.85, 5.65], [12.87, 0.77, 11.03], [0.51, 12.8, 4.03], [12.69, 12.05, 10.63], [12.55, 3.89, 2.35], [8.26, 7.77, 0.95], [3.31, 9.01, 6.13], [5.97, 10.75, 10.77], [12.34, 6.44, 8.45], [9.26, 4.51, 9.12], [12.08, 12.62, 0.99], [9.11, 3.16, 4.04], [10.03, 8.55, 3.72], [1.36, 10.63, 11.73], [9.46, 12.12, 12.33], [11.18, 12.33, 5.1], [7.48, 11.26, 4.07], [8.95, 6.87, 10.9], [13.05, 13.31, 8.01]], "Si": [[10.31, 1.84, 12.45], [5.65, 4.27, 13.96], [8.12, 3.31, 13.35], [3.63, 2.96, 8.01], [0.04, 7.84, 6.52], [4.06, 0.96, 9.83], [8.11, 0.22, 4.38], [11.76, 7.1, 13.33], [2.34, 12.37, 9.21], [13.31, 4.83, 5.28], [7.21, 5.83, 7.12], [7.04, 8.77, 8.66], [0.34, 6.56, 13.49], [3.31, 2.22, 12.98], [1.43, 13.91, 0.57], [2.88, 5.6, 13.24], [3.78, 9.93, 3.22], [3.42, 11.16, 0.72]]}}, "density": {"method": "The volume that VASP's r²SCAN+rVV10 gave after the learned potential's quench.", "known_error": "It was about 4% under the measured density in 32 chalcogenide glasses and films.", "g_per_cm3": 2.85}, "thermal_conductivity": {"method": "Calculated by the harmonic theory of Allen and Feldman, in r²SCAN+rVV10 without spin, by our plane-wave PAW DFT code. That relaxed the cell's atoms again at its volume, to 0.003 eV/Å, and found its force constants by perturbation theory, at 300 eV and Γ. They were interpolated to 4×4×4 wavevectors, with the long-ranged forces of the Born charges. A mode's diffusivity sums its couplings to the others by the heat flux, and we gave that sum's delta function a Gaussian's standard deviation of 0.66 meV, which is four spacings of the lower half of the modes. The modes have Bose–Einstein statistics, and the structure is frozen at every temperature. Anharmonicity, the long free paths of sound waves, any electrons' heat and a film's interfaces are left out.", "known_error": "It usually reads low, and it failed its check on changes. For about 35 chalcogenide glasses and films at room temperature, it gave a median of about 0.75 of the measured value, and 0.6 to 1.15 for eight in ten. Most bulk selenides read about 0.7, as did Ge₂Sb₂Te₅, the best-measured film, while one laboratory's films and two Te-rich glasses mostly read high. It followed the changes among bulk Ge–Ga–Se glasses, but among like tellurides it did worse than assuming none. Other temperatures are unchecked, and many such glasses soften or crystallise below 600 K.", "cautions": ["Some of these results are doubtful; see the notes after them."], "at_300_k_w_per_m_k": 0.147, "along_x_y_and_z_at_300_k_w_per_m_k": [0.171, 0.143, 0.126], "by_temperature_w_per_m_k": {"100 K": 0.117, "150 K": 0.13, "200 K": 0.138, "250 K": 0.143, "300 K": 0.147, "400 K": 0.151, "500 K": 0.153, "600 K": 0.154}, "notes_on_the_results": {"cautions": ["In this cell, some interpolated modes away from Γ are imaginary, and are left out."]}}, "dielectric_response": {"method": "Perturbation theory in r²SCAN+rVV10 by our DFT code, on one shifted k-point, with the ions' part from the harmonic modes at Γ. One soft mode can dominate that part in a cell.", "known_error": "These weren't checked against measurements, and defect levels in a quenched cell's gap can inflate them. In 99 chalcogenide cells the electronic constant was a median 6% above that of a method in VASP, and the static one 9%.", "electronic_dielectric_constant": 4.96, "static_dielectric_constant": 7.58, "mean_born_charges_e": {"S": -1.41, "Sb": 2.02, "Si": 2.45}}, "run_times": ["r²SCAN+rVV10 relaxation, perturbation theory with a field and Allen–Feldman sums in our DFT code (98 atoms): 663 s on 16 vCPUs (AMD EPYC)."]}